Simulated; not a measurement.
{"formula": "Y3ThRu4", "space_group": "R-3m", "property": "relaxed structure and formation energy", "method": {"name": "r²SCAN", "program": "our DFT code", "known_error": "On alloys and other crystals with few anions or none in our tests, it missed measured formation enthalpies by 0.05 eV per atom and volumes by 1.5% on average. Its competing phases and elements may have used any of our builds. Put on one zero, their energies agreed within 0.13 meV per atom in nine of ten, but about one magnetic run in fifty ended in another state."}, "notes": ["A learned potential took the relaxation's first steps, and DFT finished it. No distortion of lower symmetry was looked for, except any that an order of spins or orbitals brings, so the crystal may be unstable against one.", "The values with spin–orbit coupling rest on a further run, with no atom moved. All the others leave it out. In our tests on ThN and ThTe, the coupling raised the formation energy by 0.01 eV per atom in our DFT code, but by 0.06 and 0.03 in VASP.", "The hull is built from a list of measured and predicted phases of these elements, in the same method. Most of those were relaxed by a learned potential and then loosely by DFT, which in a few left the potential's cell as it was.", "In our tests the cohesive energies of 22 transition metals missed by 0.4 eV per atom on average, and a compound carries its elements' errors in proportion.", "In our tests the cohesive energies of Th to Cm missed by up to 1 eV per atom.", "The states at the Fermi level are averaged over about 0.1 eV.", "A label such as Y1 counts that element's sites, in the structure's order.", "The formation energy is relative to hcp Y (ferromagnetic in r²SCAN, unlike the real metal; the moments lower that metal by about 40 meV per Y atom), fcc Th and hcp Ru.", "Our list of phases has no other structure of this formula, so none was compared.", "Thorium has no stable isotope, so this crystal is radioactive."], "values": {"formation_energy_eV_per_atom": -0.404, "energy_above_hull_meV_per_atom": 0, "cohesive_energy_eV_per_atom": 5.84, "band_gap_eV": 0.0, "states_at_fermi_level_per_eV_per_atom": 0.46, "unenhanced_sommerfeld_coefficient_mJ_per_K2_per_mol_of_atoms": 1.09, "density_g_per_cm3": 9.33, "volume_Å3_per_atom": 20.09, "magnetic_order": "none", "formation_energy_with_spin_orbit_eV_per_atom": -0.415, "band_gap_with_spin_orbit_eV": 0.0, "states_at_fermi_level_with_spin_orbit_per_eV_per_atom": 0.49, "dimensions_of_bonding": 3, "is_polar": false, "nearest_neighbours_Å": {"Th–Ru": 2.86, "Y–Ru": 2.92}, "neighbours": {"Y1": "8 Ru (2 at 2.99 and 6 at 3.00 Å) and 6 Y at 3.38 Å", "Y2": "8 Ru at 2.92 to 3.02 Å, 3 Y at 3.38 Å and 3 Th at 3.48 Å", "Th": "8 Ru (2 at 2.86 and 6 at 2.96 Å) and 6 Y at 3.48 Å", "Ru1": "3 Th at 2.96 Å, 5 Y (1 at 2.98, 1 at 2.99 and 3 at 3.02 Å) and 6 Ru (3 at 3.37 and 3 at 3.41 Å)", "Ru2": "1 Th at 2.86 Å, 7 Y (3 at 2.92, 1 at 2.94 and 3 at 3.00 Å) and 3 Ru at 3.41 Å"}, "lowest_mixture_of_other_formulas": [{"formula": "Y3ThRu3", "space_group": "R3m", "share_of_atoms": 0.438, "formation_energy_eV_per_atom": -0.417, "structure_is_from": "Alexandria"}, {"formula": "Y2ThRu3", "space_group": "P-3m1", "share_of_atoms": 0.375, "formation_energy_eV_per_atom": -0.412, "structure_is_from": "Alexandria"}, {"formula": "YRu2", "space_group": "P6_3/mmc", "share_of_atoms": 0.188, "formation_energy_eV_per_atom": -0.314, "structure_is_from": "the Materials Project"}], "energy_above_that_mixture_meV_per_atom": -8}, "structure": {"cell": {"a": 4.863, "c": 23.539}, "sites": [["Y", "3a", 0, 0, 0], ["Y", "6c", 0, 0, 0.2537], ["Th", "3b", 0, 0, 0.5], ["Ru", "6c", 0, 0, 0.1271], ["Ru", "6c", 0, 0, 0.3786]], "relaxed_in": "r²SCAN", "before_relaxation": {"source": "a calculated one from the Alexandria database", "space_group": "R-3m", "cell": {"a": 4.878, "c": 23.734}, "sites": [["Y", "3a", 0, 0, 0], ["Y", "6c", 0, 0, 0.2538], ["Th", "3b", 0, 0, 0.5], ["Ru", "6c", 0, 0, 0.1274], ["Ru", "6c", 0, 0, 0.3783]]}}, "notes_on_the_results": {"notes": ["The relaxed crystal is itself among the listed phases, one from Alexandria.", "No lower state came from starting with parallel spins."]}, "run_times": {"relaxation_and_ground_state": ["The learned potential PET-MAD, first guess at the structure, which DFT may not use (8 atoms): 10 s on 4 vCPUs (Intel Xeon).", "Our DFT code, r²SCAN single point, 4 runs (8 atoms): from 4 s (196 k-points, light settings) to 16 s (500 k-points) on 4 vCPUs, summing to 40 s.", "Our DFT code, r²SCAN single point (8 atoms, 196 k-points, spin-polarised, light settings): 5 s on 16 vCPUs (AMD EPYC).", "Our DFT code, r²SCAN relaxation, 2 runs (8 atoms): 14 s (256 k-points, 6 steps) and 37 s (500 k-points, 5 steps) on 4 vCPUs (Intel Xeon).", "Our DFT code, r²SCAN single point with band energies (8 atoms, 256 k-points, bands at 154 k-points): 24 s on 4 vCPUs (Intel Xeon 6975P-C).", "Our DFT code, r²SCAN single point with density of states (8 atoms, 108 k-points, 864-point k-mesh for the density of states): 6 s on 4 vCPUs (Intel Xeon 6975P-C).", "Our DFT code, r²SCAN+SOC single point with density of states (8 atoms, 108 k-points, 864-point k-mesh for the density of states): 15 s on 16 vCPUs (Intel Xeon).", "Together these used 14 vCPU-minutes."]}}